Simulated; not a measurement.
{"formula": "KTl2BiI6", "space_group": "R3", "property": "Bader charges", "method": {"name": "r²SCAN+rVV10, with Bader's analysis of the density", "program": "our DFT code", "known_error": "In our tests on over 100 crystals, our DFT code's and VASP's mean charges of an element differed by 0.01 e in the median, and by about 0.3 e at most, in perchlorates, where our DFT code's match a calculation with all the electrons."}, "notes": ["A Bader charge is not an oxidation state: in a salt it's usually smaller, and in an alloy it also counts how the atoms share the space.", "Our own script averages the atoms' charges, and gives any maximum of the density on a bond between two like atoms of a non-metal or metalloid to those atoms.", "The values leave out spin–orbit coupling.", "The remaining notes are on the crystal's structure and ground state.", "Without spin–orbit coupling, the gap in r²SCAN+rVV10 of a compound of Pb, Bi or Po can be far wider than the real one, as it is in PbTe and Bi₂Te₃.", "With spin–orbit coupling a gap in r²SCAN+rVV10 is usually too narrow, so it needn't be nearer the real one than the gap without."], "structure": {"cell": {"a": 8.669, "c": 21.051}, "sites": [["K", "3a", 0, 0, 0], ["Tl", "3a", 0, 0, 0.2042], ["Tl", "3a", 0, 0, 0.7237], ["Bi", "3a", 0, 0, 0.5139], ["I", "9b", 0.0054, 0.7215, 0.6037], ["I", "9b", 0.0621, 0.3485, 0.0998]], "relaxed_in": "r²SCAN+rVV10", "starting_structure": "a calculated one from the Alexandria database"}, "values": {"mean_charges_e": {"K": 0.83, "Tl": 0.62, "Bi": 1.23, "I": -0.55}, "mean_basin_volumes_Å3": {"K": 22.4, "Tl": 35.1, "Bi": 24.5, "I": 53.6}}, "ground_state": {"method": "r²SCAN+rVV10", "program": "our DFT code", "energy_above_hull_meV_per_atom": 53, "magnetic_order": "none"}, "notes_on_the_results": {"notes": ["The basins leave out 4% of the cell, where the density is under 0.001 electrons per bohr³."]}, "run_times": {"this_property": ["Our DFT code, r²SCAN+rVV10 single point with Bader charges (10 atoms, 98 k-points): 87 s on 4 vCPUs (Intel Xeon)."]}}